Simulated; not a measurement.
{"formula": "Ca5YSe6", "space_group": "C2/m", "property": "electric field gradients and quadrupole couplings", "method": {"name": "r²SCAN+rVV10", "program": "dft", "known_error": "In our tests on 74 crystals, 83 quadrupole couplings of various elements lay typically 10% from the measured ones, and within 25% four times in five, though small ones can be far off."}, "notes": ["The gradients are for atoms at rest. Vzz is the tensor's principal value of largest size. A coupling is the size of eQVzz/h, for the isotope's tabulated quadrupole moment Q (Stone, IAEA, INDC(NDS)-0833, 2021). A site's number counts its element's sites in the structure's order."], "caution": "Some of these results are doubtful; see the notes after them.", "values": {"sites": {"Ca1": {"Vzz_1e21_V_per_m2": 0.72, "asymmetry": 0.15, "Vzz_axis": "towards a neighbouring Se", "isotope": "43Ca", "quadrupole_coupling_size_MHz": 0.711, "highest_NQR_line_MHz": 0.152}, "Ca2": {"Vzz_1e21_V_per_m2": -0.34, "asymmetry": 0.05, "Vzz_axis": "towards a neighbouring Se", "isotope": "43Ca", "quadrupole_coupling_size_MHz": 0.331, "highest_NQR_line_MHz": 0.071}, "Ca3": {"Vzz_1e21_V_per_m2": 0.06, "asymmetry": 0.19, "Vzz_axis": "at 44° to its shortest bond (to Se)", "isotope": "43Ca", "quadrupole_coupling_size_MHz": 0.056, "highest_NQR_line_MHz": 0.012}, "Y": {"Vzz_1e21_V_per_m2": 0.05, "asymmetry": 0.48}, "Se1": {"Vzz_1e21_V_per_m2": 1.75, "asymmetry": 0.42}, "Se2": {"Vzz_1e21_V_per_m2": 1.71, "asymmetry": 0.23}}}, "structure": {"cell": {"a": 7.183, "b": 12.437, "c": 7.181, "beta": 109.49}, "sites": [["Ca", "2a", 0, 0, 0], ["Ca", "4g", 0, 0.3321, 0], ["Ca", "4h", 0, 0.1665, 0.5], ["Y", "2d", 0, 0.5, 0.5], ["Se", "4i", 0.2541, 0, 0.7476], ["Se", "8j", 0.2468, 0.3356, 0.7472]], "relaxed_in": "r²SCAN+rVV10", "starting_structure": "a calculated one from the Alexandria database"}, "ground_state": {"method": "r²SCAN+rVV10", "program": "dft", "energy_above_hull_meV_per_atom": 13, "magnetic_order": "none"}, "notes_on_the_results": {"notes": ["At Y, Se1 and Se2, a coarser mesh of k-points may change the gradient by up to a quarter, or by 0.04 × 10²¹ V/m² where it is small.", "The remaining notes are on the crystal's structure and ground state.", "The ground state's Fermi level lies about 0.7 eV above a gap of about 2.2 eV, with 1 electron between them for every 12 atoms."]}, "run_times": {"this_property": ["r²SCAN+rVV10 single point with electric field gradients, 2 runs (12 atoms): 16 s (288 k-points) and 29 s (600 k-points) on 16 vCPUs (AMD EPYC)."]}}